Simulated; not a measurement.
{"formula": "Ba2Au15In2", "space_group": "R-3m", "property": "plasma frequency and Fermi velocity", "method": {"name": "r²SCAN", "program": "The DFT code and BoltzTraP2 26.3.1", "known_error": "In our tests on 28 metals, its plasma frequencies missed the measured ones by 13% in the median and were mostly too high, most of all in the magnets Fe and FeSn, at 1.7 and 2.6 times the measured."}, "notes": ["BoltzTraP2 interpolated the bands from 3488 irreducible k-points. The sums over the Fermi surface are at 300 K, without spin–orbit coupling. The plasma frequency is Drude's, unscreened. All electrons are taken to have one mean free path λ, which isn't calculated. Correlations that make electrons heavier are left out."], "structure": {"cell": {"a": 9.795, "c": 14.352}, "sites": [["Ba", "6c", 0, 0, 0.3478], ["Au", "9d", 0.5, 0, 0.5], ["Au", "18f", 0.3084, 0, 0], ["Au", "18h", 0.1652, 0.8348, 0.4866], ["In", "6c", 0, 0, 0.0994]], "relaxed_in": "r²SCAN", "starting_structure": "a calculated one from the Alexandria database"}, "values": {"plasma_frequency_eV": 3.98, "rms_fermi_velocity_1e5_m_per_s": 5.71, "resistivity_times_mean_free_path_1e-16_ohm_m2": 19.2, "lowest_plasma_frequency_eV": 3.51, "highest_plasma_frequency_eV": 4.78, "resistivity_times_mean_free_path_along_best_axis_1e-16_ohm_m2": 14.2, "resistivity_times_mean_free_path_along_worst_axis_1e-16_ohm_m2": 23.4}, "ground_state": {"method": "r²SCAN", "program": "dft", "energy_above_hull_meV_per_atom": 35, "magnetic_order": "none"}, "notes_on_the_results": {"notes": ["The plasma frequency is 3.51 eV in the ab plane and 4.78 along c, with a root mean square of 3.98. On their own k-mesh, these sums have 0.39 states per eV and atom at the Fermi level.", "The resistivity times λ is 23.4 × 10⁻¹⁶ Ω m² in the ab plane and 14.2 along c, with a harmonic mean of 19.2."]}, "run_times": {"this_property": ["r²SCAN single point with band energies, 18 runs (19 atoms, 112 k-points): from 20 s (bands at 31 k-points) to 3.9 min (bands at 581 k-points) on 16 vCPUs, summing to 42 min.", "BoltzTraP2, band interpolation and Boltzmann transport, 5 runs (19 atoms, 8 bands): from 5 s (31 irreducible k-points) to 13 s (1,248 irreducible k-points) on 4 vCPUs (Intel Xeon), summing to 39 s.", "BoltzTraP2, band interpolation and Boltzmann transport (19 atoms, 8 bands, 3,488 irreducible k-points): 44 s on 32 vCPUs (AMD EPYC).", "Together these used 12 vCPU-hours."]}}